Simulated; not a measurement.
{"material": "monolayer SnO on Pb(100)", "family": "contacts to monolayer semiconductors", "design": {"channel": "SnO", "contact": "Pb", "face": "(100)"}, "system": "monolayer SnO on Pb(100)", "channel": "SnO", "contact": "Pb", "contact_structure": "fcc", "contact_face": "(100)", "method": "One unstrained sheet on a slab of the contact, relaxed in r²SCAN+rVV10 by our DFT code, with 0.1 eV of Gaussian smearing, from a structure that the learned potential PET-MAD had chosen and relaxed. The free sheet's HSE06 band edges, with spin–orbit shifts from r²SCAN in VASP, are placed by the electrostatic potential at the sheet's innermost atoms. The values are the cells' weighted mean.", "check_against_measurements": {"summary": "Against published spectra of 18 monolayers on clean conductors (such as those of Bruix et al.), hole barriers were 0.20 eV off (root mean square, and 0.64 at worst), and the change from one channel to another 0.13 eV off, while three monolayer transistors' electron barriers (Xing et al. and Liu et al.) were 0.16 to 0.63 eV under the calculated ones. The change from one contact to another is much less sure: in those spectra it was 0.23 eV off, no better than predicting no change (0.20), and in devices, mostly of thicker flakes that were calculated as one sheet, it was 0.34 eV off against 0.42, a gain that rests on one laboratory's series, with only 5 of 14 large calculated changes measured at half their size or more. One more measured contact gave no result, as its relaxation didn't settle. A later comparison, with one spectrum each of MoSSe, WSSe, PtTe₂, phosphorene, arsenene and PbI₂ (such as that of Sakano et al.), was worse: their hole barriers were 0.38 eV off (0.73 for phosphorene), and a change of channel 0.41 eV, against 0.73 for predicting none. Beyond those, only the dichalcogenides of Mo and W, PtSe₂, InSe and GaSe were compared. The other properties, the metallic compounds and most of the other contacts weren't.", "properties": {"electron barrier": {"bar": "missed, with an error of 0.23 eV in a change of contact in spectra, against 0.20 for predicting no change, though it met the bar in devices and, over all the spectra, for a change of channel", "least_change_taken_as_resolved": "0.45 eV"}, "hole barrier": {"bar": "missed, with an error of 0.23 eV in a change of contact in spectra, against 0.20 for predicting no change, though it met the bar in devices and, over all the spectra, for a change of channel", "least_change_taken_as_resolved": "0.45 eV"}}, "failed": {"a barrier's change between two contacts, against spectra": "an error in a change of 0.23 eV, against a bar of 0.40 and 0.20 for predicting no change, though it beat that against devices"}}, "limits": "This is an ideal, clean and static contact to an undoped sheet, unlike a metal that is evaporated straight onto one. The free sheet's edges are moved rigidly, which leaves out the contact's screening of the gap and the mixing of their states. Barriers read from transistors can be far lower. Only pure Fe, Co and Ni have spin, and no charge density wave is looked for, though a contact's free top layer can relax into one. The sheet can shift one thin slab's work function by up to about 0.3 eV.", "definitions": "The electron barrier is the sheet's conduction edge less the Fermi level, and the hole barrier the Fermi level less its valence edge. The spacing is between the two facing planes of atoms. The work of separation parts the two without letting either relax.", "free_sheet": {"structure": "litharge type", "lattice_A": [3.755, 3.755], "ionisation_energy_eV": 6.131, "electron_affinity_eV": 2.143}, "values": {"electron_barrier_eV": 1.68, "hole_barrier_eV": 2.308, "work_function_of_slab_underside_eV": 4.01, "vacuum_level_change_on_adding_sheet_eV": -0.146, "rigid_work_of_separation_J_per_m2": 0.288, "spacing_between_outer_planes_A": 3.418}, "cells": [{"contact_thickness": "4 planes", "contact_strains": [0.0106, 0.0106], "area_A2": 112.79, "weight": 0.5, "values": {"electron_barrier_eV": 1.797, "hole_barrier_eV": 2.191, "work_function_of_slab_underside_eV": 4.111, "vacuum_level_change_on_adding_sheet_eV": -0.134, "rigid_work_of_separation_J_per_m2": 0.259, "spacing_between_outer_planes_A": 3.546}, "largest_force_eV_per_A": 0.004, "structure_from_learned_potential": {"cell_A": [[7.51, 7.51, 0.0], [-7.51, 7.51, 0.0], [0.0, 0.0, 27.185]], "symbols": ["Sn", "Sn", "O", "O", "Sn", "Sn", "O", "O", "Sn", "Sn", "O", "O", "Sn", "Sn", "O", "O", "Sn", "Sn", "O", "O", "Sn", "Sn", "O", "O", "Sn", "Sn", "O", "O", "Sn", "Sn", "O", "O", "Pb", "Pb", "Pb", "Pb", "Pb", "Pb", "Pb", "Pb", "Pb", "Pb", "Pb", "Pb", "Pb", "Pb", "Pb", "Pb", "Pb", "Pb", "Pb", "Pb", "Pb", "Pb", "Pb", "Pb", "Pb", "Pb", "Pb", "Pb", "Pb", "Pb", "Pb", "Pb", "Pb", "Pb", "Pb", "Pb"], "positions_A": [[2.467, 9.988, 19.82], [4.4, 11.921, 17.575], [2.477, 11.88, 18.662], [4.361, 9.999, 18.663], [2.472, 13.656, 20.01], [4.283, 15.671, 17.746], [2.466, 15.63, 19.018], [4.348, 13.757, 18.828], [6.218, 6.223, 19.984], [8.155, 8.17, 17.768], [6.226, 8.117, 18.831], [8.106, 6.237, 18.821], [6.134, 9.996, 20.013], [8.144, 11.812, 17.75], [6.227, 11.877, 18.833], [8.102, 9.998, 19.016], [6.239, 13.77, 19.986], [8.065, 15.585, 17.531], [6.227, 15.635, 18.775], [8.108, 13.757, 18.786], [6.322, 17.505, 19.966], [8.074, 19.436, 17.55], [6.225, 19.377, 18.775], [8.105, 17.508, 18.627], [9.989, 10.006, 20.185], [11.803, 11.817, 17.726], [9.977, 11.872, 18.98], [11.852, 9.997, 18.982], [9.983, 13.845, 19.972], [11.918, 15.592, 17.556], [9.988, 15.626, 18.628], [11.858, 13.747, 18.786], [-0.056, 10.009, 14.352], [2.507, 7.449, 14.354], [5.042, 5.035, 14.338], [-2.472, 7.477, 14.34], [-0.024, 5.03, 14.334], [2.502, 2.497, 14.362], [-5.007, 5.06, 14.36], [-2.442, 2.496, 14.362], [-0.021, -0.028, 14.34], [0.0, 12.516, 12.009], [2.503, 10.013, 12.009], [5.006, 7.51, 12.009], [-2.503, 10.013, 12.009], [0.0, 7.51, 12.009], [2.503, 5.006, 12.009], [-5.006, 7.51, 12.009], [-2.503, 5.006, 12.009], [0.0, 2.503, 12.009], [0.0, 0.0, 9.3], [-5.006, 5.006, 9.3], [-2.503, 2.503, 9.3], [5.006, 5.006, 9.3], [0.0, 10.013, 9.3], [2.503, 7.51, 9.3], [2.503, 2.503, 9.3], [-2.503, 7.51, 9.3], [0.0, 5.006, 9.3], [0.0, 2.503, 7.0], [-5.006, 7.51, 7.0], [-2.503, 5.006, 7.0], [5.006, 7.51, 7.0], [0.0, 12.516, 7.0], [2.503, 10.013, 7.0], [2.503, 5.006, 7.0], [-2.503, 10.013, 7.0], [0.0, 7.51, 7.0]]}, "structure_after_dft": {"cell_A": [[7.51, 7.51, 0.0], [-7.51, 7.51, 0.0], [0.0, 0.0, 27.185]], "symbols": ["Sn", "Sn", "O", "O", "Sn", "Sn", "O", "O", "Sn", "Sn", "O", "O", "Sn", "Sn", "O", "O", "Sn", "Sn", "O", "O", "Sn", "Sn", "O", "O", "Sn", "Sn", "O", "O", "Sn", "Sn", "O", "O", "Pb", "Pb", "Pb", "Pb", "Pb", "Pb", "Pb", "Pb", "Pb", "Pb", "Pb", "Pb", "Pb", "Pb", "Pb", "Pb", "Pb", "Pb", "Pb", "Pb", "Pb", "Pb", "Pb", "Pb", "Pb", "Pb", "Pb", "Pb", "Pb", "Pb", "Pb", "Pb", "Pb", "Pb", "Pb", "Pb"], "positions_A": [[2.466, 9.995, 19.962], [4.364, 11.907, 17.665], [2.464, 11.876, 18.796], [4.346, 9.998, 18.79], [2.451, 13.693, 20.069], [4.289, 15.662, 17.78], [2.436, 15.628, 19.001], [4.327, 13.765, 18.895], [6.204, 6.22, 20.065], [8.102, 8.14, 17.79], [6.206, 8.107, 18.912], [8.082, 6.227, 18.894], [6.149, 9.998, 20.074], [8.105, 11.85, 17.787], [6.208, 11.888, 18.908], [8.071, 9.996, 18.994], [6.208, 13.77, 20.065], [8.07, 15.608, 17.657], [6.206, 15.64, 18.87], [8.088, 13.763, 18.892], [6.264, 17.502, 20.06], [8.068, 19.401, 17.659], [6.204, 19.365, 18.874], [8.097, 17.504, 18.801], [9.949, 9.995, 20.182], [11.801, 11.833, 17.778], [9.95, 11.87, 18.999], [11.825, 9.992, 19.007], [9.965, 13.806, 20.065], [11.876, 15.598, 17.664], [9.978, 15.626, 18.795], [11.839, 13.734, 18.886], [-0.038, 10.012, 14.16], [2.501, 7.471, 14.16], [5.041, 5.041, 14.203], [-2.469, 7.477, 14.205], [-0.03, 5.038, 14.207], [2.499, 2.502, 14.132], [-5.01, 5.046, 14.158], [-2.464, 2.502, 14.158], [-0.029, -0.03, 14.211], [0.0, 12.516, 11.912], [2.503, 10.013, 11.912], [5.006, 7.51, 11.912], [-2.503, 10.013, 11.912], [0.0, 7.51, 11.912], [2.503, 5.006, 11.912], [-5.006, 7.51, 11.912], [-2.503, 5.006, 11.912], [0.0, 2.503, 11.912], [0.0, 0.0, 9.27], [-5.006, 5.006, 9.27], [-2.503, 2.503, 9.27], [5.006, 5.006, 9.27], [0.0, 10.013, 9.27], [2.503, 7.51, 9.27], [2.503, 2.503, 9.27], [-2.503, 7.51, 9.27], [0.0, 5.006, 9.27], [0.0, 2.503, 7.008], [-5.006, 7.51, 7.008], [-2.503, 5.006, 7.008], [5.006, 7.51, 7.008], [0.0, 12.516, 7.008], [2.503, 10.013, 7.008], [2.503, 5.006, 7.008], [-2.503, 10.013, 7.008], [0.0, 7.51, 7.008]]}}, {"contact_thickness": "5 planes", "contact_strains": [0.0106, 0.0106], "area_A2": 112.79, "weight": 0.5, "values": {"electron_barrier_eV": 1.564, "hole_barrier_eV": 2.425, "work_function_of_slab_underside_eV": 3.909, "vacuum_level_change_on_adding_sheet_eV": -0.158, "rigid_work_of_separation_J_per_m2": 0.316, "spacing_between_outer_planes_A": 3.29}, "largest_force_eV_per_A": 0.019, "structure_from_learned_potential": {"cell_A": [[7.51, 7.51, 0.0], [-7.51, 7.51, 0.0], [0.0, 0.0, 29.384]], "symbols": ["Sn", "Sn", "O", "O", "Sn", "Sn", "O", "O", "Sn", "Sn", "O", "O", "Sn", "Sn", "O", "O", "Sn", "Sn", "O", "O", "Sn", "Sn", "O", "O", "Sn", "Sn", "O", "O", "Sn", "Sn", "O", "O", "Pb", "Pb", "Pb", "Pb", "Pb", "Pb", "Pb", "Pb", "Pb", "Pb", "Pb", "Pb", "Pb", "Pb", "Pb", "Pb", "Pb", "Pb", "Pb", "Pb", "Pb", "Pb", "Pb", "Pb", "Pb", "Pb", "Pb", "Pb", "Pb", "Pb", "Pb", "Pb", "Pb", "Pb", "Pb", "Pb", "Pb", "Pb", "Pb", "Pb", "Pb", "Pb", "Pb", "Pb", "Pb"], "positions_A": [[-3.706, 13.748, 22.221], [-1.869, 15.617, 19.82], [-3.708, 15.644, 21.065], [-1.827, 13.764, 21.039], [-3.624, 17.525, 22.252], [-1.866, 19.427, 19.817], [-3.705, 19.405, 21.058], [-1.836, 17.523, 20.942], [0.043, 10.015, 22.384], [1.892, 11.846, 19.985], [0.054, 11.892, 21.198], [1.929, 10.017, 21.214], [0.049, 13.85, 22.232], [1.946, 15.614, 19.798], [0.042, 15.646, 20.925], [1.924, 13.777, 21.038], [0.052, 17.522, 22.11], [1.946, 19.432, 19.798], [0.042, 19.4, 20.927], [1.919, 17.524, 20.911], [0.047, 21.198, 22.229], [1.893, 23.2, 19.986], [0.054, 23.159, 21.196], [1.922, 21.273, 21.037], [3.807, 13.788, 22.216], [5.737, 15.689, 19.956], [3.806, 15.656, 21.004], [5.685, 13.777, 21.029], [3.726, 17.523, 22.205], [5.735, 19.362, 19.959], [3.803, 19.393, 21.006], [5.69, 17.526, 21.177], [-0.002, 10.011, 16.79], [2.528, 7.5, 16.825], [4.977, 5.046, 16.805], [-2.526, 7.469, 16.81], [0.016, 5.113, 16.812], [2.629, 2.49, 16.811], [-4.976, 5.014, 16.819], [-2.599, 2.495, 16.809], [0.023, -0.117, 16.811], [0.0, 12.516, 14.372], [2.503, 10.013, 14.372], [5.006, 7.51, 14.372], [-2.503, 10.013, 14.372], [0.0, 7.51, 14.372], [2.503, 5.006, 14.372], [-5.006, 7.51, 14.372], [-2.503, 5.006, 14.372], [0.0, 2.503, 14.372], [0.0, 0.0, 11.917], [-5.006, 5.006, 11.917], [-2.503, 2.503, 11.917], [5.006, 5.006, 11.917], [0.0, 10.013, 11.917], [2.503, 7.51, 11.917], [2.503, 2.503, 11.917], [-2.503, 7.51, 11.917], [0.0, 5.006, 11.917], [0.0, 2.503, 9.324], [-5.006, 7.51, 9.324], [-2.503, 5.006, 9.324], [5.006, 7.51, 9.324], [0.0, 12.516, 9.324], [2.503, 10.013, 9.324], [2.503, 5.006, 9.324], [-2.503, 10.013, 9.324], [0.0, 7.51, 9.324], [0.0, 5.006, 7.0], [2.503, 2.503, 7.0], [-2.503, 7.51, 7.0], [-2.503, 2.503, 7.0], [0.0, 0.0, 7.0], [-5.006, 5.006, 7.0], [2.503, 7.51, 7.0], [5.006, 5.006, 7.0], [0.0, 10.013, 7.0]]}, "structure_after_dft": {"cell_A": [[7.51, 7.51, 0.0], [-7.51, 7.51, 0.0], [0.0, 0.0, 29.384]], "symbols": ["Sn", "Sn", "O", "O", "Sn", "Sn", "O", "O", "Sn", "Sn", "O", "O", "Sn", "Sn", "O", "O", "Sn", "Sn", "O", "O", "Sn", "Sn", "O", "O", "Sn", "Sn", "O", "O", "Sn", "Sn", "O", "O", "Pb", "Pb", "Pb", "Pb", "Pb", "Pb", "Pb", "Pb", "Pb", "Pb", "Pb", "Pb", "Pb", "Pb", "Pb", "Pb", "Pb", "Pb", "Pb", "Pb", "Pb", "Pb", "Pb", "Pb", "Pb", "Pb", "Pb", "Pb", "Pb", "Pb", "Pb", "Pb", "Pb", "Pb", "Pb", "Pb", "Pb", "Pb", "Pb", "Pb", "Pb", "Pb", "Pb", "Pb", "Pb"], "positions_A": [[-3.688, 13.677, 22.249], [-1.875, 15.606, 19.869], [-3.693, 15.577, 21.155], [-1.814, 13.696, 21.071], [-3.661, 17.534, 22.259], [-1.878, 19.464, 19.868], [-3.697, 19.49, 21.156], [-1.901, 17.536, 20.975], [0.149, 10.021, 22.304], [1.975, 11.939, 19.96], [0.142, 11.9, 21.131], [2.018, 10.022, 21.054], [0.053, 13.815, 22.253], [1.897, 15.691, 19.865], [-0.022, 15.658, 21.039], [1.935, 13.86, 21.085], [-0.03, 17.537, 22.202], [1.902, 19.377, 19.863], [-0.02, 19.412, 21.031], [1.858, 17.535, 21.09], [0.056, 21.252, 22.25], [1.978, 23.127, 19.957], [0.144, 23.162, 21.127], [1.94, 21.206, 21.084], [3.819, 13.881, 22.25], [5.752, 15.716, 19.933], [3.815, 15.737, 20.996], [5.693, 13.861, 21.074], [3.78, 17.532, 22.241], [5.754, 19.348, 19.934], [3.819, 19.327, 20.998], [5.77, 17.53, 21.192], [0.029, 10.016, 16.578], [2.504, 7.513, 16.697], [4.97, 5.045, 16.648], [-2.541, 7.471, 16.644], [0.011, 5.107, 16.569], [2.602, 2.502, 16.566], [-5.009, 5.002, 16.703], [-2.605, 2.503, 16.57], [0.01, -0.104, 16.571], [0.0, 12.516, 14.32], [2.503, 10.013, 14.32], [5.006, 7.51, 14.32], [-2.503, 10.013, 14.32], [0.0, 7.51, 14.32], [2.503, 5.006, 14.32], [-5.006, 7.51, 14.32], [-2.503, 5.006, 14.32], [0.0, 2.503, 14.32], [0.0, 0.0, 11.888], [-5.006, 5.006, 11.888], [-2.503, 2.503, 11.888], [5.006, 5.006, 11.888], [0.0, 10.013, 11.888], [2.503, 7.51, 11.888], [2.503, 2.503, 11.888], [-2.503, 7.51, 11.888], [0.0, 5.006, 11.888], [0.0, 2.503, 9.376], [-5.006, 7.51, 9.376], [-2.503, 5.006, 9.376], [5.006, 7.51, 9.376], [0.0, 12.516, 9.376], [2.503, 10.013, 9.376], [2.503, 5.006, 9.376], [-2.503, 10.013, 9.376], [0.0, 7.51, 9.376], [0.0, 5.006, 7.135], [2.503, 2.503, 7.135], [-2.503, 7.51, 7.135], [-2.503, 2.503, 7.135], [0.0, 0.0, 7.135], [-5.006, 5.006, 7.135], [2.503, 7.51, 7.135], [5.006, 5.006, 7.135], [0.0, 10.013, 7.135]]}}], "run_times": ["starting structure from the learned potential PET-MAD, 2 runs (68 to 77 atoms): 39 to 42 s each on 16 vCPUs (AMD EPYC).", "r²SCAN+rVV10 relaxation in our DFT code, 2 runs (68 to 77 atoms): 687 to 1,519 s each on 16 vCPUs (AMD EPYC).", "r²SCAN+rVV10 single point in our DFT code, 2 runs (68 to 77 atoms): 126 to 147 s each on 60 vCPUs (Intel Xeon).", "r²SCAN+rVV10 single points on the whole and its two parts in our DFT code (68 atoms): 126 s on 16 vCPUs (AMD EPYC).", "r²SCAN+rVV10 single points on the whole and its two parts in our DFT code (77 atoms): 175 s on 16 vCPUs (AMD EPYC)."]}